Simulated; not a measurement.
{"formula": "Be2SnSiAs4", "space_group": "I-4", "property": "point defect", "of": {"defect": "Cr on Sn's site"}, "method": {"name": "r²SCAN supercell at one k-point, searched from several starting structures in PBEsol, corrected for its size, and set against HSE06's band edges", "program": "VASP 6.6.1, with our DFT code for the band edges and the permittivity, and pydefect 0.10.1 for the correction", "known_error": "Twenty-nine levels of Ti to Cu, nearly all in tetrahedral semiconductors, were 0.2 eV from measured ones on average, but both in gaps of over 3.5 eV were 0.8 too high; formation energies were 0.5 eV off for Schottky and Frenkel pairs, nearly all in halides, and a like calculation of neutral oxygen vacancies was 0.8 eV off."}, "notes": ["Charges from +2 to −2 were calculated, in a supercell of 48 atoms whose images lie 10.2 Å apart. There, at one mean-value k-point, away from Γ, VASP relaxed 27 defect structures with PBEsol, and then, with r²SCAN, the best at each charge that the defect held. A relaxation stops, often at its first step in the second functional, once it is predicted to gain under 4 meV more in the first or 8 meV in the second, and that gain is counted. One that runs out of steps may have up to 50 meV left. The size correction (after Kumagai and Oba) uses a static permittivity of 12.0 to 12.1 by axis.", "Where Cr has a partly filled d or f shell, its levels are less sure, since r²SCAN misplaces such a shell.", "Only the nearest neighbours are listed, so longer bonds may be left out.", "The remaining notes are on the crystal's structure and ground state.", "With spin–orbit coupling a gap in r²SCAN is usually too narrow, so it needn't be nearer the real one than the gap without."], "caution": "Some of these results are doubtful; see the notes after them.", "structure": {"cell": {"a": 5.475, "c": 10.974}, "sites": [["Be", "2a", 0, 0, 0], ["Be", "2c", 0, 0.5, 0.25], ["Sn", "2b", 0, 0, 0.5], ["Si", "2d", 0, 0.5, 0.75], ["As", "8g", 0.2164, 0.23, 0.1322]], "relaxed_in": "r²SCAN", "starting_structure": "a calculated one from the Open Quantum Materials Database"}, "values": {"host_band_gap_eV": 1.31, "stable_charges": [0, -1], "transition_levels": [{"charges": "0/-1", "above_valence_band_eV": 0.69, "below_conduction_band_eV": 0.62}], "formation_energy_with_fermi_level_at_valence_band_top_eV": {"0": 1.26, "-1": 1.95, "-2": 3.27}, "formation_energy_with_fermi_level_in_mid_gap_eV": 1.26, "growth_for_these_energies": {"favours_the_defect": "most", "chemical_potentials_from_elements_at_0_K_eV": {"Cr": -0.53, "Sn": -0.29}, "in_equilibrium_with": ["the phases into which the crystal would decompose, in its place", "solid BeSnAs₂ from the Materials Project", "solid BeAs₂ (structure by analogy)", "solid CrAs from the Materials Project", "solid CrBe₂ from our own calculations"]}, "unpaired_electrons": {"0": 2, "-1": 3}, "capture_of_a_carrier": {"charge_before": -1, "captures": "hole", "zero_phonon_line_eV": 0.69, "relaxation_energy_eV": 0.14, "mean_phonon_energy_meV": 31, "huang_rhys_factor": 4.5, "classical_barrier_to_nonradiative_capture_eV": 0.54, "emission_peak_if_radiative_eV": 0.55, "emission_width_at_300_K_eV": 0.21}}, "ground_state": {"method": "r²SCAN", "program": "our DFT code", "energy_above_hull_meV_per_atom": 14, "magnetic_order": "none"}, "notes_on_the_results": {"notes": ["Aligned by the mean electrostatic potential, HSE06's valence-band top lies 0.21 eV below r²SCAN's, and its conduction-band bottom 0.15 eV above r²SCAN's, whose gap is 0.95 eV with the supercell's settings. These values leave out spin–orbit coupling, which narrows the ground state's gap by 0.10 eV. Unless it is said below, a deep level stays put while those edges move, so its depth changes by that edge's shift.", "At a charge of 0, with two unpaired electrons and 79% of the atoms' spin on one Cr, it has 4 As at 2.44 Å, where Sn had 4 As at 2.59 Å. At a charge of −1, with three unpaired electrons and 86% of the atoms' spin on one Cr, it has 4 As at 2.47 Å, where Sn had 4 As at 2.59 Å.", "These energies put the crystal 14 meV per atom above its competing phases of other formulas, which is within the functional's error, so it is taken as level with them, which narrows the chemical potentials' range or fixes them.", "At a charge of −1 the defect can capture a hole from the valence-band top, which frees 0.69 eV. The atoms then move, by 2.2 amu^½ Å in mass-weighted distance, and give 0.14 eV to phonons, so the emission peaks at 0.55 eV. Of that relaxation, 0.02 eV is the correction for the cell's size, mostly for the ions' polarisation beyond it. The motion and its forces are only those within the cell. By the forces that set off that motion, the phonons' mean energy is 31 meV, and so the Huang–Rhys factor is 4.5. That makes the band 0.15 eV wide at half its height in the cold, and 0.21 eV at 300 K. The two states' parabolas cross 0.54 eV up, which is the classical barrier to capture without light. Any error in HSE06's gap passes into these energies. Stiff modes rule the phonons' mean energy, so the Huang–Rhys factor is a lower bound. This isn't the light of a transition within Cr's own d or f shells, which wasn't calculated. In our tests in GaN, this method's emission peaks were 0.15 to 0.9 eV too low.", "With the Fermi level at the valence-band top, the formation energy is 3.24 eV at a charge of +2. By these runs that charge is never stable, and in a larger cell the defect may not keep it.", "The remaining notes are on the crystal's structure and ground state.", "At its size, the gap in r²SCAN is typically 20 to 40% too narrow, by our tests, and can be under half the real one."]}, "run_times": {"this_property": ["Our DFT code, r²SCAN single point (8 atoms, 75 k-points): 7 s on 4 vCPUs (AMD EPYC).", "Our DFT code, HSE06 single point with band energies (8 atoms, 5×5×5 k-mesh, bands at 4 k-points): 92 s on 16 vCPUs (AMD EPYC).", "Our DFT code, r²SCAN single point with band energies (8 atoms, 128 k-points, bands at 4 k-points): 9 s on 4 vCPUs (AMD EPYC).", "Our DFT code, r²SCAN DFPT Γ-point phonons, permittivity and Born charges with their ground state (8 atoms, 128 k-points, 432-point k-mesh for the density and further k-points of its own for the field's response): 82 s on 16 vCPUs (AMD EPYC).", "pydefect, finite-size charge corrections, 25 runs: 2 to 3 s each on 4 vCPUs, summing to 52 s.", "Its runs, timed or not, include those on the perfect crystal, and any on an element, but not those behind its hull of competing phases."]}}